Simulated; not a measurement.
{"formula": "Ag3Br2Cl2", "space_group": "P-1", "property": "optical response and colour of a metal", "method": {"name": "r²SCAN+rVV10", "program": "dft", "known_error": "In our tests on 21 metals, its reflectance near 633 nm missed the measured one by 4 percentage points in the median, but by 19 to 28 in copper, TiN and AuAl₂, and in an earlier test by 38 in VN."}, "notes": ["The spectrum is that of independent particles, without local fields or spin–orbit coupling. The free electrons' damping isn't calculated, but taken as 0.1 eV. The transitions between bands are smeared by 0.1 eV, and their lifetimes, which would smooth peaks and dips, are left out.", "A reflectance is a flat surface's at normal incidence, and the colour is that of its mirror reflection in daylight. They and ε are means over polarisations. The film is free-standing and has that mean ε, and the sunlight is AM1.5G. The sphere is far smaller than the wavelength, and a value for a range is a mean over photon energy. The dip is the lowest clear local minimum from 390 to 750 nm, and its place is only rough.", "r²SCAN+rVV10 puts the filled d bands of Ag too high, so any transitions from them begin too low, in a true metal by some tenths of an eV.", "The lowest plasmon is taken as the first energy at which ε₁ rises through zero with an ε₂ under 2, or under 5 if that zero is sharp. The strongest peak of energy loss can lie far higher."], "caution": "The crystal's structure or ground state is in some doubt; see the notes after the results.", "structure": {"cell": {"a": 3.971, "b": 6.511, "c": 6.64, "alpha": 99.48, "beta": 94.19, "gamma": 101.14}, "sites": [["Ag", "1a", 0, 0, 0], ["Ag", "2i", 0.2582, 0.4963, 0.7479], ["Br", "2i", 0.1315, 0.2395, 0.373], ["Cl", "2i", 0.3629, 0.7458, 0.1188]], "relaxed_in": "r²SCAN+rVV10", "starting_structure": "a calculated one from the Open Quantum Materials Database"}, "values": {"unscreened_plasma_energy_of_free_electrons_eV": 2.22, "least_unscreened_plasma_energy_over_polarisations_eV": 0.33, "polarisation_of_plasmon_and_onset": "in the direction in which the crystal conducts best", "lowest_plasmon_eV": 2.03, "interband_onset_eV": null, "width_of_clear_window_above_plasmon_eV": 1.99, "reflectance_percent": {"450 nm": 8, "550 nm": 4, "633 nm": 34, "650 nm": 41}, "permittivity_at_633_nm": {"ε1": 1.1, "ε2": 0.34}, "dip_in_reflectance": {"wavelength_nm": 550, "reflectance_percent": 4}, "interband_ε2": {"0.5 eV": 22, "0.75 eV": 24, "1 eV": 6.6, "1.25 eV": 0.98, "1.5 eV": 0.83, "2 eV": 0.25, "3 eV": 0.21, "5 eV": 2.0}, "colour_CIELAB": {"L*": 36, "a*": 38, "b*": 5, "C*": 38}, "sunlight_absorbed_by_an_opaque_piece_percent": 63, "daylight_through_a_10_nm_film_percent": 97, "width_of_hyperbolic_range_eV": 1.18, "absorption_of_a_small_sphere_in_water_um2_per_um3": {"400 to 700 nm": 4.3, "700 to 1350 nm": 28}, "mean_interband_ε2_from_800_to_2500_nm": 11}, "ground_state": {"method": "r²SCAN+rVV10", "program": "dft", "energy_above_hull_meV_per_atom": 0, "magnetic_order": "none"}, "notes_on_the_results": {"notes": ["The free electrons' plasma energy is 2.22 eV (3.7 at 31° from c, 1.1 at 29° from b and 0.3 at 41° from a). The plasmon is given for light polarised in the direction in which the crystal conducts best. With the transitions between bands, the lowest plasmon lies at 2.03 eV, where that polarisation's ε₁ rises through zero and ε₂, with the free electrons' part, is 0.31.", "Up to 8 eV, the mean ε₂ of the transitions between bands has local peaks of 33 at 0.6 eV and 5.4 at 6.4 eV. For light polarised in the direction in which the crystal conducts best, the ε₂ of the transitions between bands is already over 1 at 0.3 eV, the lowest energy that is looked at, so no onset is given. But it falls under 1 higher up. Counting only energies below 5 eV, it stays there longest from 1.66 eV, and that stretch ends at 4.02 eV. It stays under 1 from the plasmon up to 4.02 eV, which is a clear window of 1.99 eV.", "At 633 nm, by axis, ε is −0.59 + 0.40i at 36° from c, −0.28 + 0.46i at 37° from b and 4.2 + 0.17i at 41° from a. Depending on the polarisation, the reflectance runs from 12 to 55%, a contrast of 43 points.", "Between 0.5 and 5 eV, a small sphere of it in water absorbs with its most prominent peak at 1.58 eV, where its cross-section for each volume is 78 μm² per μm³ and ε is −3.6 + 1.1i for the polarisation that absorbs most. The sphere's plasmon needs ε₁ near −3.5 and a small ε₂.", "From 0.81 eV to 1.99 eV the crystal is hyperbolic: ε₁ is negative for one polarisation and positive for another, and in both larger in size than ε₂. The loss matters least at 1.32 eV, where ε is −9.2 + 0.93i at 48° from b and 4.0 + 0.21i at 42° from a. Its lower end is set by the negative ε₁, and just beyond it ε is −17 + 17i at 27° from c. Its upper end is set by the negative ε₁, and just beyond it ε is −0.33 + 0.37i at 37° from c. The next widest such range is from 0.30 to 0.64 eV.", "The remaining notes are on the crystal's structure and ground state.", "By the formula's charges, there are holes on its Ag or its anions, which r²SCAN+rVV10 may spread too far. So the real crystal may have moments or a gap, as most other salts with such holes do in our calculations."]}, "run_times": {"this_property": ["r²SCAN+rVV10 single point with independent-particle optics (7 atoms, 396 k-points, 90 bands, k·p interpolation between the k-points): 25 s on 16 vCPUs (AMD EPYC)."]}}